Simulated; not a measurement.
{"formula": "Rb6SeBr2Cl2", "space_group": "C2/m", "property": "effective masses", "method": {"name": "r²SCAN+rVV10 without spin–orbit coupling or phonons, as the bare bands' conductivity masses, averaged over each edge's carriers at 300 K", "program": "The DFT code and BoltzTraP2 26.3.1", "known_error": "We have no test on bands as narrow as its holes', whose masses depend strongly on the functional, and whose real carriers often hop as small polarons, while in our tests the electrons' masses of 12 semiconductors were 8% off HSE06's."}, "notes": ["A carrier's mass is the harmonic mean over directions.", "The distance to the next band is the least at one k-point, among the states within 0.1 eV of the edge.", "A density-of-states mass gives the effective density of states at 300 K, and can lie under the conductivity mass where a band isn't parabolic.", "Values are capped at 50 mₑ. A heavier mass is only rough, and the interpolation's noise can make it far too light.", "Coordinates of k are in the reciprocal axes of the conventional cell.", "The remaining notes are on the crystal's structure and ground state.", "The gap in r²SCAN+rVV10 is typically 20 to 30% too narrow, by our tests."], "structure": {"cell": {"a": 8.287, "b": 14.513, "c": 8.321, "beta": 109.82}, "sites": [["Rb", "4i", 0.2396, 0, 0.7648], ["Rb", "8j", 0.2287, 0.1748, 0.2191], ["Se", "2a", 0, 0, 0], ["Br", "4h", 0, 0.1734, 0.5], ["Cl", "4g", 0, 0.3419, 0]], "relaxed_in": "r²SCAN+rVV10", "starting_structure": "a calculated one from the Alexandria database"}, "values": {"electron_mass_mₑ": 0.53, "electron_masses_by_direction_mₑ": {"at 5° from a": 0.51, "at 5° from the normal to the ab plane": 0.52, "along b": 0.56}, "electron_density_of_states_mass_mₑ": 0.51, "effective_density_of_conduction_states_at_300_K_per_cm3": 9.2e+18, "conduction_bottom_at": "Γ", "distance_to_the_next_conduction_band_eV": 1.97, "hole_mass_mₑ": 50, "hole_masses_by_direction_mₑ": {"at 17° from c": 32, "at 17° from the normal to the bc plane": "over 50", "along b": "over 50"}, "hole_density_of_states_mass_mₑ": 18, "effective_density_of_valence_states_at_300_K_per_cm3": 1.9e+21, "valence_top_at": "zone-boundary point k = (0, 1, 0)", "distance_to_the_next_valence_band_eV": 0.0}, "ground_state": {"method": "r²SCAN+rVV10", "program": "dft", "energy_above_hull_meV_per_atom": 69, "magnetic_order": "none"}, "notes_on_the_results": {"notes": ["The valence band comes within 0.02 eV of its top at Γ too.", "Holes, whose edge lies at the zone-boundary point k = (0, 1, 0): 31.9 mₑ at 17° from c, 52 at 17° from the normal to the bc plane and 110 along b, with a harmonic mean of 49.9. Their band comes within 0.02 eV of that edge at Γ, where the gap counts as direct. Their density-of-states mass, with all bands and valleys, is 18.1 mₑ. At the edge's own wavevector, the next band lies 0.10 eV lower. Among the states within 0.1 eV of the edge, that vertical distance falls to zero."]}, "run_times": {"this_property": ["r²SCAN+rVV10 single point with band energies, 5 runs (11 atoms, 3×3×3 k-mesh): from 5 s (bands at 39 k-points) to 18 s (bands at 320 k-points) on 16 vCPUs (Intel Xeon), summing to 53 s.", "BoltzTraP2, band interpolation and Boltzmann transport (11 atoms, 4 bands, 205 irreducible k-points): 2 s on 4 vCPUs (AMD EPYC).", "Together these used 14 vCPU-minutes."]}}